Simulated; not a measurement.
{"material": "amorphous SiO₂/largely crystalline HfO₂ with an oxide layer of 50% Ga and 50% Tc", "family": "dipole layers between amorphous silica and largely crystalline hafnia", "design": {"dopant": "Ga", "codopant": "Tc", "share": 50}, "added_cations_1e14_per_cm2": {"Ga": 3.63, "Tc": 3.63}, "method": "Learned potentials made this structure. NEP89 quenched the two films, and PET-MAD relaxed them, and then, with every mass set to 25 u, melted the middle of the stack at 5000 K, held it at 3200 K for 4.5 ps, cooled it to 1400 K in 9 ps and then to 100 K, and relaxed it. r²SCAN at 500 eV (PAW, Γ point, dipole correction) then relaxed it for up to 12 steps, towards 0.12 eV/Å. Atoms tagged 0 stayed where the potentials put them, and those tagged 2 moved as one body. The undoped stacks' and crystalline oxides' values were calculated beforehand in the DFT code, with the same PAW files. A threshold shift is the vacuum step of a blank, which is the same stack with a layer of HfO₂, less this stack's. In trials with Tc alone, no chain of bonds joined the silica to the hafnia in 8 of 11 cells. The shift of such a cell is that of two separate faces with the oxide between them, and not of a bonded gate stack.", "check_against_measurements": "This method missed its check: for six elements, differences between mean shifts were 0.32 V off, where 0.25 was allowed and predicting no change gives 0.44. That supports a large change's direction, and not its size. The other quantities are unchecked. No measured shift was compared for Ga. No measured shift was compared for Tc.", "limits": "There is no silicon channel, gate metal or fixed charge, and the layer was put at the interface by hand. The potentials have no explicit long-range electrostatics. PET-MAD's energies favour large dipoles more than r²SCAN's do, so it probably exaggerates differences between layers. The slab's free faces can set its gap. The melt's height is fixed by an assumed volume for each oxide, which the added thickness mostly repeats.", "note": "This is one small glass. Its step scatters from glass to glass by 0.6 to 1.2 V, depending on the layer, so only the mean of many is a prediction. A state's shares are as the DFT code divides it among the atoms, and another division would give other shares.", "zero_of_the_shifts": "The blank only adds HfO₂ to HfO₂, which should shift nothing, yet its vacuum step lies 0.26 ± 0.05 V from that of the stack with no layer, for an unknown cause. So the zero of these shifts is unsure by about that much, and those from the blank were mostly more negative than the measured ones. This layer's mean shift is negative from the blank and positive from the stack with no layer, so the calculation doesn't show which way it moves a threshold.", "threshold_shift_of_all_cells_V": {"mean": -0.066, "standard_error": 0.079, "cells": 108, "mean_from_the_stack_with_no_layer": 0.228}, "left_out_of_the_mean_because": "the gap was under 0.2 eV", "r2SCAN": {"vacuum_step_hafnia_less_silica_eV": -2.203, "slab_gap_eV": 0.014, "highest_filled_state_shares": {"O": 0.89, "Si": 0.04, "Hf": 0.0, "Tc": 0.07, "Ga": 0.0}, "lowest_empty_state_shares": {"O": 0.52, "Si": 0.02, "Hf": 0.0, "Tc": 0.45, "Ga": 0.0}, "threshold_shift_V": 0.362, "largest_force_left_eV_per_angstrom": 0.07, "dopants": {"Ga": {"effective_coordination_number": 3.65, "oxygen_bond_angstrom": 1.84, "share_of_its_oxygens_on_Si": 0.46, "share_of_its_oxygens_on_Hf": 0.38}, "Tc": {"effective_coordination_number": 3.89, "oxygen_bond_angstrom": 1.721, "share_of_its_oxygens_on_Si": 0.19, "share_of_its_oxygens_on_Hf": 0.31}}, "Si_O_Si_bridges": 43, "oxygens_on_one_Si": 10, "O_O_bonds": 0}, "structure_from_the_learned_potentials": {"cell_angstrom": [10.5, 10.5, 31.0], "elements": "O Si O Si O O Si Si O Si O Si O O O O Si O O O O Si Si O O O Si O O O O O Si O O O O Si O O O O Si O O Si Si Si O O O Si O O Si O O O O O O Si Si O O O O O Si Si Si Si O Hf O O Hf O O O Hf Hf O O O Hf O Hf O Hf O O Hf O O O O Hf O O O O O Hf Hf O O Hf Hf O O Hf Hf O Hf O O Hf O O O O O O O O Hf O Hf O Hf O O O O O O Hf O O O Hf Hf Hf O O O O O O O Tc O O O O Ga O Tc Ga O O O O O O O Tc Ga Tc O Ga", "tags": "0011100001111100010101111001100101010111011010111111001101100000000000111122222221121211112122221211111121212222222221211112222111221212111121111111111111111111111111111111", "positions_angstrom": [[10.264, 2.8, 5.625], [2.263, 7.018, 7.17], [2.066, 3.229, 15.388], [5.906, 4.331, 13.855], [2.524, 4.08, 12.999], [3.798, 2.827, 8.415], [10.419, 5.594, 7.665], [8.931, 3.667, 6.134], [3.517, 6.931, 6.167], [3.212, 3.315, 14.24], [3.738, 1.821, 13.797], [4.378, 2.61, 9.916], [5.629, 3.588, 10.176], [5.034, 9.264, 10.783], [2.628, 7.058, 8.75], [5.298, 7.05, 7.99], [6.586, 6.3, 8.583], [9.685, 6.419, 12.993], [7.691, 7.498, 8.648], [7.881, 4.295, 11.647], [1.378, 5.684, 6.987], [10.255, 7.421, 11.875], [4.241, 0.316, 14.043], [10.096, 0.188, 11.116], [9.103, 9.64, 8.88], [4.754, 1.205, 6.473], [3.985, 2.627, 6.81], [7.405, 0.064, 10.558], [0.382, 8.729, 12.636], [5.816, 10.239, 8.444], [1.142, 0.468, 6.256], [0.709, 6.943, 18.008], [9.658, 3.0, 8.695], [3.89, 9.594, 13.089], [2.437, 2.69, 6.262], [0.599, 3.351, 11.378], [10.167, 6.987, 8.442], [6.397, 4.661, 11.093], [3.118, 2.652, 10.915], [8.656, 1.324, 13.14], [7.506, 3.908, 5.348], [0.892, 6.808, 10.911], [5.878, 10.417, 10.031], [3.308, 9.922, 7.566], [5.002, 1.206, 10.341], [5.055, 7.336, 6.403], [8.932, 0.33, 10.002], [9.107, 8.01, 9.166], [6.42, 5.952, 10.143], [0.971, 0.855, 13.106], [9.131, 7.87, 10.79], [2.149, 3.825, 11.42], [1.452, 8.335, 6.662], [1.031, 9.946, 8.662], [2.377, 6.659, 10.315], [3.322, 7.522, 11.32], [5.306, 8.948, 6.18], [2.632, 5.072, 10.507], [5.457, 4.908, 12.416], [5.923, 6.235, 5.538], [10.247, 4.506, 8.848], [1.723, 9.815, 7.24], [6.281, 4.722, 6.109], [6.855, 5.044, 7.598], [4.933, 3.802, 6.181], [8.547, 2.899, 7.517], [9.44, 5.187, 6.444], [0.447, 2.175, 8.11], [0.943, 2.064, 6.541], [4.836, 10.209, 7.138], [3.617, 9.093, 11.544], [0.851, 10.156, 12.004], [0.645, 5.228, 21.995], [2.404, 6.524, 21.498], [0.641, 6.321, 25.589], [0.636, 8.763, 25.65], [9.39, 2.375, 25.228], [2.386, 6.37, 23.63], [4.136, 6.32, 25.587], [2.388, 1.123, 23.646], [2.386, 7.616, 25.219], [9.194, 5.928, 18.011], [5.72, 5.173, 20.104], [9.387, 9.095, 23.837], [8.535, 7.388, 16.573], [5.889, 2.375, 25.228], [0.656, 2.443, 21.882], [5.922, 1.35, 21.529], [2.296, 10.129, 20.185], [0.697, 3.804, 20.437], [5.884, 6.374, 23.629], [9.852, 5.264, 19.842], [0.64, 4.958, 24.112], [2.387, 3.841, 23.831], [7.638, 8.763, 25.652], [0.638, 3.52, 25.646], [9.495, 10.2, 20.107], [9.387, 7.619, 25.22], [7.679, 7.763, 21.783], [4.068, 2.015, 17.324], [7.668, 10.452, 21.952], [2.382, 2.611, 19.966], [4.152, 10.461, 21.958], [7.483, 3.887, 20.12], [4.138, 10.21, 24.128], [4.064, 7.734, 21.723], [9.39, 6.371, 23.633], [7.624, 9.126, 20.244], [7.639, 10.211, 24.13], [5.889, 3.846, 23.833], [7.639, 1.078, 25.605], [2.388, 2.373, 25.228], [0.638, 10.21, 24.129], [9.391, 3.841, 23.829], [7.641, 4.957, 24.11], [0.641, 1.076, 25.605], [4.136, 8.761, 25.648], [9.35, 1.324, 21.515], [4.139, 1.075, 25.604], [5.887, 7.966, 19.951], [4.072, 5.188, 21.998], [7.618, 2.456, 21.717], [0.679, 7.702, 21.18], [5.889, 9.099, 23.841], [7.641, 3.52, 25.643], [5.888, 1.127, 23.646], [5.887, 7.617, 25.219], [6.402, 2.737, 13.581], [9.354, 6.573, 21.36], [7.769, 4.677, 18.321], [4.137, 4.957, 24.111], [2.387, 9.096, 23.837], [7.733, 5.21, 21.754], [9.389, 1.122, 23.647], [9.429, 2.752, 20.006], [7.636, 6.323, 25.583], [2.374, 5.11, 20.061], [2.388, 1.257, 21.541], [0.626, 0.006, 22.075], [9.884, 3.609, 13.914], [4.137, 3.518, 25.644], [4.268, 9.225, 20.295], [4.108, 3.866, 20.4], [5.888, 6.613, 21.476], [8.781, 7.49, 19.529], [5.808, 2.704, 19.915], [4.128, 9.907, 18.224], [3.044, 7.58, 19.434], [2.828, 8.016, 16.654], [7.54, 9.552, 17.991], [7.234, 5.048, 14.4], [3.339, 0.516, 17.161], [4.13, 2.469, 21.828], [10.224, 4.802, 16.724], [5.987, 8.404, 16.015], [2.26, 9.934, 11.2], [0.424, 3.944, 15.385], [5.874, 0.29, 14.238], [7.369, 1.394, 14.306], [0.618, 9.424, 20.562], [3.567, 10.396, 15.487], [3.065, 5.441, 17.417], [5.939, 10.441, 20.096], [1.712, 0.642, 17.529], [7.784, 2.035, 15.781], [4.552, 4.138, 14.742], [8.147, 9.948, 15.249], [2.431, 6.933, 17.871], [8.656, 4.96, 13.18], [7.555, 8.828, 16.426], [9.003, 1.962, 9.774], [10.404, 2.257, 12.656]]}, "structure_after_r2SCAN": {"cell_angstrom": [10.5, 10.5, 31.0], "elements": "O Si O Si O O Si Si O Si O Si O O O O Si O O O O Si Si O O O Si O O O O O Si O O O O Si O O O O Si O O Si Si Si O O O Si O O Si O O O O O O Si Si O O O O O Si Si Si Si O Hf O O Hf O O O Hf Hf O O O Hf O Hf O Hf O O Hf O O O O Hf O O O O O Hf Hf O O Hf Hf O O Hf Hf O Hf O O Hf O O O O O O O O Hf O Hf O Hf O O O O O O Hf O O O Hf Hf Hf O O O O O O O Tc O O O O Ga O Tc Ga O O O O O O O Tc Ga Tc O Ga", "tags": "0011100001111100010101111001100101010111011010111111001101100000000000111122222221121211112122221211111121212222222221211112222111221212111121111111111111111111111111111111", "positions_angstrom": [[10.264, 2.8, 5.625], [2.263, 7.018, 7.17], [2.155, 3.126, 15.318], [5.986, 4.299, 13.843], [2.561, 4.101, 12.985], [3.798, 2.827, 8.415], [10.419, 5.594, 7.665], [8.931, 3.667, 6.134], [3.517, 6.931, 6.167], [3.296, 3.293, 14.175], [3.844, 1.83, 13.672], [4.407, 2.598, 9.904], [5.679, 3.557, 10.144], [5.072, 9.247, 10.787], [2.628, 7.058, 8.75], [5.298, 7.05, 7.99], [6.586, 6.3, 8.583], [9.714, 6.432, 12.968], [7.691, 7.498, 8.648], [7.934, 4.291, 11.603], [1.378, 5.684, 6.987], [10.28, 7.437, 11.852], [4.322, 0.329, 13.962], [10.135, 0.194, 11.079], [9.122, 9.648, 8.855], [4.754, 1.205, 6.473], [3.985, 2.627, 6.81], [7.426, 0.052, 10.548], [0.419, 8.741, 12.605], [5.816, 10.239, 8.444], [1.142, 0.468, 6.256], [0.794, 7.166, 17.877], [9.658, 3.0, 8.695], [3.896, 9.586, 13.071], [2.437, 2.69, 6.262], [0.639, 3.348, 11.349], [10.167, 6.987, 8.442], [6.439, 4.631, 11.065], [3.169, 2.664, 10.923], [8.73, 1.3, 13.115], [7.506, 3.908, 5.348], [0.911, 6.806, 10.901], [5.897, 10.408, 10.027], [3.308, 9.922, 7.566], [5.013, 1.189, 10.349], [5.055, 7.336, 6.403], [8.947, 0.333, 9.988], [9.11, 8.018, 9.151], [6.422, 5.94, 10.138], [1.038, 0.86, 13.051], [9.153, 7.896, 10.775], [2.183, 3.827, 11.403], [1.452, 8.335, 6.662], [1.031, 9.946, 8.662], [2.394, 6.654, 10.308], [3.346, 7.506, 11.317], [5.306, 8.948, 6.18], [2.657, 5.072, 10.489], [5.513, 4.845, 12.4], [5.923, 6.235, 5.538], [10.247, 4.506, 8.848], [1.723, 9.815, 7.24], [6.281, 4.722, 6.109], [6.855, 5.044, 7.598], [4.933, 3.802, 6.181], [8.547, 2.899, 7.517], [9.44, 5.187, 6.444], [0.447, 2.175, 8.11], [0.943, 2.064, 6.541], [4.836, 10.209, 7.138], [3.645, 9.076, 11.524], [0.896, 10.158, 11.96], [0.863, 5.019, 21.898], [2.624, 6.311, 21.415], [0.869, 6.111, 25.495], [0.863, 8.553, 25.556], [9.618, 2.165, 25.134], [2.614, 6.16, 23.536], [4.364, 6.11, 25.493], [2.615, 0.913, 23.552], [2.614, 7.406, 25.125], [9.389, 5.855, 17.94], [5.941, 4.973, 20.017], [9.615, 8.885, 23.743], [8.619, 7.296, 16.476], [6.117, 2.165, 25.134], [0.877, 2.244, 21.77], [6.137, 1.149, 21.441], [2.514, 9.931, 20.099], [0.93, 3.62, 20.323], [6.112, 6.164, 23.535], [10.205, 5.163, 19.684], [0.868, 4.747, 24.018], [2.615, 3.631, 23.737], [7.866, 8.553, 25.558], [0.866, 3.309, 25.552], [9.714, 10.031, 20.032], [9.615, 7.409, 25.126], [7.907, 7.564, 21.71], [4.094, 2.05, 17.376], [7.888, 10.26, 21.87], [2.607, 2.409, 19.885], [4.374, 10.25, 21.855], [7.679, 3.679, 20.007], [4.365, 9.999, 24.034], [4.263, 7.528, 21.563], [9.618, 6.161, 23.539], [7.841, 8.947, 20.188], [7.867, 10.001, 24.036], [6.117, 3.635, 23.739], [7.867, 0.867, 25.511], [2.616, 2.162, 25.134], [0.865, 9.999, 24.035], [9.619, 3.631, 23.735], [7.869, 4.747, 24.016], [0.869, 0.866, 25.511], [4.364, 8.551, 25.554], [9.576, 1.152, 21.425], [4.367, 0.865, 25.51], [6.119, 7.772, 19.858], [4.306, 4.99, 21.913], [7.832, 2.258, 21.616], [0.921, 7.51, 21.088], [6.117, 8.889, 23.747], [7.869, 3.31, 25.549], [6.116, 0.917, 23.552], [6.115, 7.407, 25.125], [6.519, 2.713, 13.606], [9.592, 6.37, 21.264], [8.024, 4.546, 18.258], [4.365, 4.747, 24.017], [2.614, 8.886, 23.743], [7.988, 5.007, 21.623], [9.616, 0.912, 23.553], [9.645, 2.61, 19.923], [7.864, 6.112, 25.489], [2.634, 4.929, 19.967], [2.606, 1.055, 21.454], [0.851, -0.201, 21.982], [9.949, 3.614, 13.852], [4.365, 3.308, 25.55], [4.488, 9.04, 20.167], [4.331, 3.661, 20.32], [6.115, 6.417, 21.376], [8.986, 7.332, 19.462], [6.016, 2.493, 19.815], [4.31, 9.908, 18.13], [3.268, 7.45, 19.193], [2.967, 8.073, 16.446], [7.788, 9.48, 17.952], [7.3, 5.052, 14.368], [3.442, 0.525, 17.143], [4.348, 2.264, 21.747], [10.45, 4.867, 16.593], [6.094, 8.398, 16.075], [2.298, 9.916, 11.148], [0.563, 3.945, 15.258], [5.947, 0.233, 14.16], [7.455, 1.333, 14.307], [0.83, 9.23, 20.462], [3.663, 10.499, 15.45], [2.91, 5.45, 17.159], [6.157, 10.246, 20.003], [1.818, 0.537, 17.532], [7.8, 1.929, 15.819], [4.623, 4.104, 14.714], [8.262, 9.889, 15.196], [2.499, 7.0, 17.645], [8.711, 4.956, 13.136], [7.694, 8.769, 16.39], [9.006, 1.964, 9.774], [10.431, 2.232, 12.598]]}, "run_times": ["melt and quench of 2 cells with the learned potential PET-MAD, 64 runs (172 atoms): 3,094 to 6,171 s each on 4 vCPUs (AMD EPYC, Intel Xeon).", "r²SCAN relaxation, 128 runs (172 atoms): 133 to 1,219 s each on 16 vCPUs (AMD EPYC, Intel Xeon).", "HSE06 single point, 4 runs (172 atoms): 680 to 1,584 s each on 16 vCPUs (AMD EPYC, Intel Xeon)."]}